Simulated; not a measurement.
{"formula": "Na3Fe2(PO4)3", "space_group": "C2/c", "property": "relaxed structure and formation energy", "method": {"name": "r²SCAN+U (U = 2.5 eV on Fe)", "program": "dft", "known_error": "On oxides and halides with a U in our tests, it missed measured formation enthalpies by 0.03 eV per atom and volumes by 1% on average. Its competing phases and elements may have used any of our builds. Put on one zero, their energies agreed within 0.13 meV per atom in nine of ten, but about one magnetic run in fifty ended in another state."}, "notes": ["A learned potential took the relaxation's first steps, and DFT finished it. No distortion of lower symmetry was looked for, except any that an order of spins or orbitals brings, so the crystal may be unstable against one.", "The hull is built from a list of measured and predicted phases of these elements, in the same method. Most of those were relaxed by a learned potential and then loosely by DFT, which in a few left the potential's cell as it was.", "The energies of the metals with a U, and of O₂, F₂ and Cl₂, each have a shift that is fitted to measured formation enthalpies.", "A label such as Na1 counts that element's sites, in the structure's order.", "The formation energy is relative to bcc Na, Fe's fitted energy, black P (measured enthalpies usually start from red P or else from white P, which lies higher) and O₂'s fitted energy.", "Our list of phases has no other structure of this formula, so none was compared.", "In our tests on oxides, the gap in r²SCAN with a U missed measured ones by 0.5 eV on average, and was about as often too wide as too narrow.", "r²SCAN+U can choose the wrong magnetic order, or give one to a crystal that really has none."], "structure": {"cell": {"a": 15.149, "b": 8.778, "c": 8.814, "beta": 125.65}, "sites": [["Na", "4c", 0.25, 0.25, 0], ["Na", "8f", 0.1784, 0.0695, 0.2412], ["Fe", "8f", 0.1027, 0.2557, 0.5573], ["P", "4e", 0, 0.955, 0.25], ["P", "8f", 0.1495, 0.4017, 0.2625], ["O", "8f", 0.0421, 0.3315, 0.1037], ["O", "8f", 0.073, 0.0552, 0.4247], ["O", "8f", 0.0785, 0.1419, 0.7343], ["O", "8f", 0.1574, 0.4253, 0.7481], ["O", "8f", 0.1686, 0.3682, 0.4503], ["O", "8f", 0.2383, 0.3262, 0.2518]], "relaxed_in": "r²SCAN+U (U = 2.5 eV on Fe)", "before_relaxation": {"source": "a calculated one from the Materials Project", "space_group": "C2/c", "cell": {"a": 15.308, "b": 8.867, "c": 8.909, "beta": 125.58}, "sites": [["Na", "4c", 0.25, 0.25, 0], ["Na", "8f", 0.1787, 0.0697, 0.2414], ["Fe", "8f", 0.1022, 0.2556, 0.558], ["P", "4e", 0, 0.9559, 0.25], ["P", "8f", 0.1486, 0.4012, 0.2606], ["O", "8f", 0.0424, 0.3325, 0.0988], ["O", "8f", 0.0711, 0.0558, 0.4246], ["O", "8f", 0.0795, 0.1412, 0.737], ["O", "8f", 0.1576, 0.426, 0.7479], ["O", "8f", 0.1652, 0.3669, 0.4458], ["O", "8f", 0.2387, 0.3256, 0.2537]]}}, "values": {"formation_energy_eV_per_atom": -2.35, "energy_above_hull_meV_per_atom": 0, "band_gap_eV": 2.77, "gap_is_direct": false, "least_direct_gap_eV": 2.79, "density_g_per_cm3": 3.25, "volume_Å3_per_atom": 11.91, "magnetic_order": "antiferromagnetic", "kind_of_order_is_decided_in_this_method": true, "net_moment_μB_per_formula_unit": 0.0, "dimensions_of_bonding": 3, "is_polar": false, "nearest_neighbours_Å": {"P–O": 1.53, "Fe–O": 1.91, "Na–O": 2.37}, "neighbours": {"Na1": "6 O (2 at 2.37, 2 at 2.42 and 2 at 2.46 Å)", "Na2": "8 O (6 at 2.37 to 2.52 and 2 at 2.85 to 2.86 Å) [2 more O at 3.19 to 3.26 Å]", "Fe": "6 O at 1.91 to 2.10 Å [FeO₆ octahedron, uneven bonds, angles 82 to 99°]", "P1 and P2": "4 O at 1.53 to 1.55 Å", "O1": "1 P at 1.53 Å, 1 Fe at 1.91 Å (P–O–Fe 166°) and 1 Na at 2.85 Å", "O2": "1 P at 1.54 Å, 1 Fe at 2.01 Å (P–O–Fe 150°) and 2 Na at 2.52 and 2.86 Å", "O3 and O4": "1 P at 1.53 Å, 1 Fe at 2.03 to 2.06 Å (P–O–Fe 141 to 146°) and 2 Na at 2.37 to 2.46 Å", "O5": "1 P at 1.53 Å, 1 Fe at 1.99 Å (P–O–Fe 141°) and 1 Na at 2.39 Å", "O6": "1 P at 1.55 Å, 1 Fe at 2.10 Å (P–O–Fe 137°) and 3 Na (1 at 2.41, 1 at 2.42 and 1 at 2.46 Å)"}, "shortest_distances_of_other_pairs_Å": {"Na–P": 2.93, "Na–Fe": 3.11, "Na–Na": 3.3}, "lowest_mixture_of_other_formulas": [{"formula": "Na3Fe3(PO4)4", "space_group": "C2/c", "share_of_atoms": 0.65, "formation_energy_eV_per_atom": -2.326, "structure_is_from": "the Materials Project"}, {"formula": "Na3Fe(PO4)2", "space_group": "C2/c", "share_of_atoms": 0.35, "formation_energy_eV_per_atom": -2.396, "structure_is_from": "the Materials Project"}], "energy_above_that_mixture_meV_per_atom": 0}, "measured": ["Measured: volume 11.75 Å³/atom (diffraction)."], "notes_on_the_results": {"notes": ["Through its 6 O, Na1 shares faces with 2 Fe, edges with 4 Na, and corners with 6 P. Through its 8 O, Na2 shares faces with 2 Fe, edges with 2 Na and 3 P, and corners with 4 Na, 2 Fe and 2 P. Through its 6 O, Fe shares faces with 3 Na, and corners with 2 Na and 6 P. Through its 4 O, P1 shares edges with 2 Na, and corners with 4 Na and 4 Fe. Through its 4 O, P2 shares edges with 2 Na, and corners with 3 Na and 4 Fe.", "The relaxed crystal is itself among the listed phases, one from the Materials Project, and the Materials Project or the COD lists a sample in its space group.", "Occupations of the d shells' natural orbitals, out of 1 for each spin, with U = 2.5 eV on Fe: Fe, majority 1.00 × 2, 0.99 × 3 and minority 0.22, 0.21, 0.10, 0.09, 0.08.", "The band gap is indirect, from Γ to the zone-boundary point k = (0.5, 0.5, 0). The least direct gap lies at Γ. Here k is in the reciprocal axes of the conventional cell."]}, "run_times": {"relaxation_and_ground_state": ["The learned potential PET-OMat, first guess at the structure, which DFT may not use (40 atoms): 10 s on 4 vCPUs (Intel Xeon).", "r²SCAN+U single point, 15 runs (spin-polarised): from 12 s (40 atoms, 24 k-points, light settings) to 40 s (40 atoms, 72 k-points) on 16 vCPUs (AMD EPYC), summing to 4.9 min.", "r²SCAN+U single point (40 atoms, 24 k-points, light settings): 25 s on 4 vCPUs (AMD EPYC).", "r²SCAN+U relaxation (40 atoms, 24 k-points, spin-polarised, 6 steps): 28 s on 16 vCPUs (AMD EPYC).", "r²SCAN+U single point with band energies, 2 runs (40 atoms, 72 k-points, spin-polarised): 47 s (bands at 37 k-points) and 93 s (bands at 121 k-points) on 16 vCPUs (AMD EPYC).", "Together these used 2.1 vCPU-hours."]}}